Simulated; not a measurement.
{"formula": "Sc4SeS5", "space_group": "C2/m", "property": "quasiparticle band gap", "method": {"name": "G₀W₀ from r²SCAN, without phonons or spin–orbit coupling, but for the values that name the coupling", "program": "dft", "known_error": "In our tests on 44 semiconductors without heavy atoms, none an oxide, G₀W₀ from r²SCAN missed the measured band gap by 0.15 eV on average, and was more often too wide."}, "notes": ["For the gap with spin–orbit coupling, each band edge is moved as the coupling moves it in r²SCAN.", "Excitons absorb light below this gap: by some tens of meV in a covalent semiconductor, by up to several tenths of an eV in an oxide, and by 1 to 4 eV where molecular ions or separate groups, such as NO₂⁻ or VO₄³⁻, hold them.", "The DFT code gives the quasiparticle levels, and our own scripts extrapolate them in plane waves and k-points and interpolate them onto a denser mesh of k-points.", "Coordinates of k are in the reciprocal axes of the conventional cell."], "caution": "Some of these results are doubtful; see the notes after them.", "values": {"band_gap_eV": 1.51, "gap_type": "direct, or nearly so", "valence_top_at": "Γ", "conduction_bottom_at": "Γ", "least_direct_gap_eV": 1.51, "numerical_error_eV": 0.06, "quasiparticle_weight_at_valence_top": 0.74, "quasiparticle_weight_at_conduction_bottom": 0.75, "gap_between_the_same_states_in_r²SCAN_eV": 0.44, "gap_between_the_same_states_with_bare_exchange_eV": 8.1, "band_gap_with_spin_orbit_eV": 1.48, "least_direct_gap_with_spin_orbit_eV": 1.48}, "structure": {"cell": {"a": 16.132, "b": 3.732, "c": 7.65, "beta": 105.49}, "sites": [["Sc", "4i", 0.1809, 0, 0.1175], ["Sc", "4i", 0.495, 0, 0.7297], ["Se", "2a", 0, 0, 0], ["S", "2c", 0, 0, 0.5], ["S", "4i", 0.3386, 0, 0.1343], ["S", "4i", 0.3379, 0, 0.674]], "relaxed_in": "r²SCAN", "starting_structure": "a calculated one from the Alexandria database"}, "ground_state": {"method": "r²SCAN", "program": "dft", "energy_above_hull_meV_per_atom": 95, "band_gap_eV": 0.44, "magnetic_order": "none"}, "notes_on_the_results": {"notes": ["Other k-points, in another valley or along a flat band, lie so near an edge in energy that whether the gap is direct is too close to tell. Taken at face value, the valence band is 0.04 eV lower at the zone-boundary point k = (1, 0, −0.5) than at Γ, and the conduction band is about as high at the zone-boundary point k = (1, 0, 0) as at Γ.", "On 80 k-points, with the screening and the empty bands cut off at 100 eV, G₀W₀'s gap is an unconverged 1.40 eV. Extrapolating the mesh, from 30 and 80 points, changes that by +0.02 eV. Extrapolating the basis, by runs with harder PAW files and cutoffs of up to 260 eV on a coarser mesh, and by a remainder that is fitted to higher cutoffs in small cells, changes it by +0.09 eV. The numerical error is about ±0.06 eV, mostly from the basis.", "G₀W₀ more than doubles r²SCAN's gap, so it depends more than usual on that start. In our tests on 14 such crystals, a start from HSE06 gave 0.1 to 1.3 eV more, with a median of 0.45."]}, "run_times": {"this_property": ["G₀W₀@r²SCAN quasiparticle energies with their ground state, 2 runs (10 atoms): 13 s (30 k-points, 549 bands, 100 eV screening cutoff) and 24 s (3 k-points, 2,157 bands, 260 eV screening cutoff) on 16 vCPUs (AMD EPYC).", "G₀W₀@r²SCAN quasiparticle energies with their ground state (10 atoms, 80 k-points, 549 bands, 100 eV screening cutoff): 35 s on 60 vCPUs (Intel Xeon).", "G₀W₀@r²SCAN quasiparticle energies with their ground state, 3 runs (10 atoms, 3 k-points): from 11 s (549 bands, 100 eV screening cutoff) to 26 s (1,113 bands, 165 eV screening cutoff) on 4 vCPUs (AMD EPYC), summing to 52 s.", "r²SCAN single point with band energies, 2 runs (10 atoms, 108 k-points): 11 s (bands at 1 k-point) and 13 s (bands at 28 k-points) on 4 vCPUs (AMD EPYC).", "r²SCAN+SOC single point with band energies (10 atoms, 80 k-points, with a search for the band edges over many further k-points): 18 s on 16 vCPUs (AMD EPYC).", "Together these used 55 vCPU-minutes."]}}